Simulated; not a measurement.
{"formula": "TaFeCoPt", "space_group": "Pmmm", "property": "magnetic ground state among collinear orders", "method": {"name": "r²SCAN", "program": "dft", "known_error": "On metals of V to Ni other than oxides and halides in our tests, it told rightly whether a magnet has a net moment or is an antiferromagnet in 82 of 96, made strong magnets' net moments 14% too large on average, and gave moments to 13 of 22 that have no magnetic order. Its competing phases and elements may have used any of our builds. Put on one zero, their energies agreed within 0.13 meV per atom in nine of ten, but about one magnetic run in fifty ended in another state."}, "notes": ["The moments are spins alone, and a site's is that within a sphere whose radius is about 0.4 of its atom's shortest bond.", "The values with spin–orbit coupling rest on a further run, with no atom moved and the spins started along c. All the others leave it out.", "Moments that are too large can reverse the polarisation's sign, as they do in iron.", "r²SCAN puts the magnetic metals Cr, Fe and Co too low in energy beside many of their compounds, so one that has been made can seem unstable, most of all where that element is among its competing phases.", "In our tests r²SCAN made most magnetic metals' net moments too large, a few by over half. A weak moment can be several times too large, and even a large one may not be real."], "caution": "Some of these results are doubtful; see the notes after them.", "values": {"magnetic_order": "ferromagnetic", "kind_of_order_is_decided_in_this_method": true, "net_moment_μB_per_formula_unit": 1.93, "magnetisation_T": 0.42, "site_moments_μB": {"Ta": -0.45, "Fe": 2.31, "Co": 0.55}, "spin_polarisation_at_fermi_level_percent": -79, "with_spin_orbit": {"sizes_of_spin_moments_μB": {"Ta": 0.44, "Fe": 2.32, "Co": 0.55}, "net_spin_moment_μB_per_formula_unit": 1.97}, "without_it_on_the_same_k_points": {"sizes_of_spin_moments_μB": {"Ta": 0.45, "Fe": 2.31, "Co": 0.55}, "net_spin_moment_μB_per_formula_unit": 1.94}, "list_of_orders": [{"order": "parallel spins", "energy_meV_per_magnetic_atom": 0}, {"order": "spins opposed in half of the Co–Fe pairs at 2.71 Å, none of the Fe–Fe pairs at 3.67 Å and none at 3.86 Å", "energy_meV_per_magnetic_atom": 59}, {"order": "spins opposed in half of the Co–Fe pairs at 2.71 Å, none of the Fe–Fe pairs at 3.67 Å and all at 3.86 Å (1.2 μB on Co)", "energy_meV_per_magnetic_atom": 87}, {"order": "spins opposed in all of the Co–Fe pairs at 2.71 Å, all of the Fe–Fe pairs at 3.67 Å and none at 3.86 Å (1.0 μB on Co)", "energy_meV_per_magnetic_atom": 90}]}, "structure": {"cell": {"a": 3.671, "b": 3.793, "c": 3.862}, "sites": [["Ta", "1a", 0, 0, 0], ["Fe", "1d", 0.5, 0, 0.5], ["Co", "1f", 0.5, 0.5, 0], ["Pt", "1g", 0, 0.5, 0.5]], "relaxed_in": "r²SCAN", "starting_structure": "a calculated one from the Alexandria database"}, "ground_state": {"method": "r²SCAN", "program": "dft", "energy_above_hull_meV_per_atom": 150}, "notes_on_the_results": {"notes": ["By their coarse meshes of k-points, the list's energies can be several meV off.", "The polarisation is averaged over about 0.1 eV, and is negative since it favours the minority spin.", "The opposed moments on Ta are too small to count in the order's name, and over 0.5 μB they would make it ferrimagnetic.", "This is the lowest state found from 17 collinear starts. The list's distances and energies, per Fe or Co atom, are from rougher runs with fewer k-points, on the structure relaxed from parallel spins. With the two compared states relaxed and with the full k-points, the best other state lies 51 meV per Fe or Co atom higher. The list leaves out further states, from +90 up."]}}